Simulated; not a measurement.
{"formula": "Cs7O2Br3", "space_group": "I4/mmm", "property": "Bader charges", "method": {"name": "r²SCAN+rVV10, with Bader's analysis of the density", "program": "our DFT code", "known_error": "In our tests on over 100 crystals, our DFT code's and VASP's mean charges of an element differed by 0.01 e in the median, and by about 0.3 e at most, in perchlorates, where our DFT code's match a calculation with all the electrons."}, "notes": ["A Bader charge is not an oxidation state: in a salt it's usually smaller, and in an alloy it also counts how the atoms share the space.", "Our own script averages the atoms' charges, and gives any maximum of the density on a bond between two like atoms of a non-metal or metalloid to those atoms."], "caution": "The crystal's structure or ground state is in some doubt; see the notes after the results.", "values": {"mean_charges_e": {"Cs": 0.79, "O": -1.48, "Br": -0.84}, "mean_basin_volumes_Å3": {"Cs": 38.3, "O": 18.5, "Br": 48.4}}, "structure": {"cell": {"a": 5.691, "c": 29.108}, "sites": [["Cs", "2a", 0, 0, 0], ["Cs", "4e", 0, 0, 0.1938], ["Cs", "8g", 0, 0.5, 0.0935], ["O", "4e", 0, 0, 0.1013], ["Br", "2b", 0, 0, 0.5], ["Br", "4e", 0, 0, 0.3228]], "relaxed_in": "r²SCAN+rVV10", "starting_structure": "a calculated one from the Alexandria database"}, "ground_state": {"method": "r²SCAN+rVV10", "program": "our DFT code", "energy_above_hull_meV_per_atom": 57, "magnetic_order": "none"}, "notes_on_the_results": {"notes": ["The basins leave out 4% of the cell, where the density is under 0.001 electrons per bohr³.", "The remaining notes are on the crystal's structure and ground state.", "At its size, the gap in r²SCAN+rVV10 is typically 20 to 40% too narrow, by our tests, and can be under half the real one."]}, "run_times": {"this_property": ["Our DFT code, r²SCAN+rVV10 single point with Bader charges (12 atoms, 100 k-points): 26 s on 4 vCPUs (Intel Xeon)."]}}